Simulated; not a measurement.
{"formula": "PaRu2Au", "space_group": "P4/mmm", "property": "Bader charges", "method": {"name": "r²SCAN, with Bader's analysis of the density", "program": "our DFT code", "known_error": "In our tests on over 100 crystals, our DFT code's and VASP's mean charges of an element differed by 0.01 e in the median, and by about 0.3 e at most, in perchlorates, where our DFT code's match a calculation with all the electrons."}, "notes": ["A Bader charge is not an oxidation state: in a salt it's usually smaller, and in an alloy it also counts how the atoms share the space.", "Our own script averages the atoms' charges, and gives any maximum of the density on a bond between two like atoms of a non-metal or metalloid to those atoms.", "Electrons between the atoms, as in an electride, count as an atom's unless the density has a maximum there.", "The values leave out spin–orbit coupling.", "The remaining notes are on the crystal's structure and ground state.", "Few compounds of Pa have been made, so a missing competing phase is likelier than usual.", "DFT can miss strong correlation in the 5f bands of protactinium, so the real states at the Fermi level may be quite different.", "The magnetic orders were compared without spin–orbit coupling, which is strong on Ru, and can change which is lowest."], "caution": "The crystal's structure or ground state is in some doubt; see the notes after the results.", "structure": {"cell": {"a": 4.245, "c": 3.802}, "sites": [["Pa", "1a", 0, 0, 0], ["Ru", "2e", 0, 0.5, 0.5], ["Au", "1c", 0.5, 0.5, 0]], "relaxed_in": "r²SCAN", "starting_structure": "a calculated one from the Open Quantum Materials Database"}, "values": {"mean_charges_e": {"Pa": 1.54, "Ru": -0.37, "Au": -0.8}, "mean_basin_volumes_Å3": {"Pa": 17.4, "Ru": 16.3, "Au": 18.6}}, "ground_state": {"method": "r²SCAN", "program": "our DFT code", "energy_above_hull_meV_per_atom": 0, "magnetic_order": "ferromagnetic"}, "notes_on_the_results": {"notes": ["The remaining notes are on the crystal's structure and ground state.", "DFT often gives a metal weak moments that the real one lacks, so this one's may not be real."]}, "run_times": {"this_property": ["Our DFT code, r²SCAN single point with Bader charges (4 atoms, 2,904 k-points, spin-polarised): 2.0 min on 4 vCPUs (Intel Xeon)."]}}